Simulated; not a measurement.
{"material": "amorphous Hf₀.₇La₀.₃O₁.₅₉N₀.₁₈ on GaN", "family": "amorphous insulators on GaN and silicon carbide", "design": {"channel": "GaN", "host": "Hf", "guest": "La", "share": 0.3, "nitrogen": 0.1}, "what": "one periodic stack of amorphous Hf₀.₇La₀.₃O₁.₅₉N₀.₁₈ and GaN(0001), with two interfaces", "formula": "Ga120Hf26La11H18N127O67", "method": "Quenched from the melt with the learned potential PET-MAD, and partly relaxed in r²SCAN with the channel's inner planes held. The barriers use this stack's line-up, HSE06 edges for the channel, and dielectric-dependent PBE0 edges for the vibrating glass. The channel is two mirrored halves, whose backs are capped with hydrogen and face each other across a gap.", "check_against_measurements": {"summary": "Barriers for holes were compared with 18 photoemission values from three groups, mostly of simple oxides on GaN. A change of insulator within one group's values was 0.63 eV off, against 1.03 eV for predicting no change, but among the metal oxides alone it was hardly better than predicting no change. Barriers for electrons failed the same check (1.6 eV off, no better than no change), and oxynitrides, the interface's own dipole and the other properties are unchecked.", "properties": {"barrier for holes": {"bar": "missed, with an error in a change of 0.63 eV, where 0.5 was allowed and predicting no change gives 1.03", "least_change_taken_as_resolved": "0.65 eV"}}, "failed": {"barrier for electrons": "an error in a change of 1.63 eV, against a bar of 0.50 and 1.60 for predicting no change"}}, "known_limit": "Against 12 measured cases on GaN and SiC, ten of this method's conduction edges were within about 0.8 eV, as often high as low. MgO's was about 3 eV too low, and that of an oxide of Al and Ti 1.5 eV too high. So a change in the barrier for electrons between insulators was no better than predicting none.", "caveats": ["By our own rule, a cell is partly crystallised if its cations' strongest Bragg peak is over half a perfect crystal's. Glassy ones have 0.15 to 0.4 of it, and some lie between.", "The hybrid's gaps of these glasses can miss those of real films by about 2 eV either way. Silica's is 9.9 eV against a measured 8.9 (Afanas'ev and Stesmans, 2000), and MgO's barriers on GaN are 2.3 eV for holes and 0.1 for electrons, against a measured 1.2 and 2.8 (Supardan and colleagues, 2019)."], "against_photoemission": "This very pair wasn't compared. In the check's HfO₂ on GaN, the barrier for holes is 0.31 eV above the median of 2 series of measurements (whose values span 1.3 eV). Nitrogen moves the valence edge, and this design may miss by another amount.", "quench_ps": 13.8, "partly_crystallised": false, "strongest_bragg_peak_of_the_cations": 0.334, "barriers_ev": {"electrons": 1.674, "holes": 0.267}, "r2scan_gap_at_one_k_point_ev": 2.076, "largest_force_left_ev_angstrom": 0.117, "structure_from_learned_potential": {"lattice_angstrom": [[9.567, 5.524, 0.0], [-9.567, 5.524, 0.0], [0.0, 0.0, 45.535]], "sites_fractional": [["Ga", 0.9999, 0.4977, 0.6153], ["Ga", 0.165, 0.8314, 0.6157], ["Ga", 0.9958, 0.9934, 0.6195], ["Ga", 0.1602, 0.3305, 0.6165], ["Ga", 0.3293, 0.6604, 0.6127], ["Ga", 0.3298, 0.1636, 0.6144], ["Ga", 0.496, 0.496, 0.6137], ["Ga", 0.6689, 0.8316, 0.6173], ["Ga", 0.4996, 0.0001, 0.6126], ["Ga", 0.6676, 0.3335, 0.6167], ["Ga", 0.8317, 0.667, 0.6179], ["Ga", 0.8318, 0.1673, 0.6163], ["N", 0.1646, 0.6655, 0.6013], ["N", 0.3319, 0.9986, 0.601], ["N", 0.1612, 0.162, 0.6028], ["N", 0.3288, 0.4934, 0.6008], ["N", 0.5008, 0.831, 0.6023], ["N", 0.4991, 0.3296, 0.6014], ["N", 0.6646, 0.665, 0.6024], ["N", 0.8322, 0.9987, 0.6032], ["N", 0.6669, 0.1673, 0.6015], ["N", 0.8336, 0.502, 0.6027], ["N", 0.9962, 0.8306, 0.6026], ["N", 0.9972, 0.3309, 0.6009], ["Ga", 0.1657, 0.6666, 0.5587], ["Ga", 0.3326, 0.9998, 0.5584], ["Ga", 0.165, 0.1656, 0.5597], ["Ga", 0.3323, 0.4982, 0.5583], ["Ga", 0.5011, 0.833, 0.5589], ["Ga", 0.5002, 0.3324, 0.5588], ["Ga", 0.6672, 0.6671, 0.5593], ["Ga", 0.8338, 0.0, 0.56], ["Ga", 0.6679, 0.1677, 0.5588], ["Ga", 0.8334, 0.5009, 0.5596], ["Ga", 0.9989, 0.8332, 0.5597], ["Ga", 0.9998, 0.3329, 0.5588], ["N", 0.0, 0.5, 0.5451], ["N", 0.1667, 0.8333, 0.5451], ["N", 0.0, 0.0, 0.5451], ["N", 0.1667, 0.3333, 0.5451], ["N", 0.3333, 0.6667, 0.5451], ["N", 0.3333, 0.1667, 0.5451], ["N", 0.5, 0.5, 0.5451], ["N", 0.6667, 0.8333, 0.5451], ["N", 0.5, 0.0, 0.5451], ["N", 0.6667, 0.3333, 0.5451], ["N", 0.8333, 0.6667, 0.5451], ["N", 0.8333, 0.1667, 0.5451], ["Ga", 0.0, 0.5, 0.5021], ["Ga", 0.1667, 0.8333, 0.5021], ["Ga", 0.0, 0.0, 0.5021], ["Ga", 0.1667, 0.3333, 0.5021], ["Ga", 0.3333, 0.6667, 0.5021], ["Ga", 0.3333, 0.1667, 0.5021], ["Ga", 0.5, 0.5, 0.5021], ["Ga", 0.6667, 0.8333, 0.5021], ["Ga", 0.5, 0.0, 0.5021], ["Ga", 0.6667, 0.3333, 0.5021], ["Ga", 0.8333, 0.6667, 0.5021], ["Ga", 0.8333, 0.1667, 0.5021], ["N", 0.1667, 0.6667, 0.488], ["N", 0.3333, 1.0, 0.488], ["N", 0.1667, 0.1667, 0.488], ["N", 0.3333, 0.5, 0.488], ["N", 0.5, 0.8333, 0.488], ["N", 0.5, 0.3333, 0.488], ["N", 0.6667, 0.6667, 0.488], ["N", 0.8333, 1.0, 0.488], ["N", 0.6667, 0.1667, 0.488], ["N", 0.8333, 0.5, 0.488], ["N", 0.0, 0.8333, 0.488], ["N", 1.0, 0.3333, 0.488], ["Ga", 0.1667, 0.6667, 0.4451], ["Ga", 0.3333, 1.0, 0.4451], ["Ga", 0.1667, 0.1667, 0.4451], ["Ga", 0.3333, 0.5, 0.4451], ["Ga", 0.5, 0.8333, 0.4451], ["Ga", 0.5, 0.3333, 0.4451], ["Ga", 0.6667, 0.6667, 0.4451], ["Ga", 0.8333, 1.0, 0.4451], ["Ga", 0.6667, 0.1667, 0.4451], ["Ga", 0.8333, 0.5, 0.4451], ["Ga", 0.0, 0.8333, 0.4451], ["Ga", 1.0, 0.3333, 0.4451], ["N", 0.0, 0.5, 0.431], ["N", 0.1667, 0.8333, 0.431], ["N", 0.0, 0.0, 0.431], ["N", 0.1667, 0.3333, 0.431], ["N", 0.3333, 0.6667, 0.431], ["N", 0.3333, 0.1667, 0.431], ["N", 0.5, 0.5, 0.431], ["N", 0.6667, 0.8333, 0.431], ["N", 0.5, 0.0, 0.431], ["N", 0.6667, 0.3333, 0.431], ["N", 0.8333, 0.6667, 0.431], ["N", 0.8333, 0.1667, 0.431], ["Ga", 0.0, 0.5, 0.388], ["Ga", 0.1667, 0.8333, 0.388], ["Ga", 0.0, 0.0, 0.388], ["Ga", 0.1667, 0.3333, 0.388], ["Ga", 0.3333, 0.6667, 0.388], ["Ga", 0.3333, 0.1667, 0.388], ["Ga", 0.5, 0.5, 0.388], ["Ga", 0.6667, 0.8333, 0.388], ["Ga", 0.5, 0.0, 0.388], ["Ga", 0.6667, 0.3333, 0.388], ["Ga", 0.8333, 0.6667, 0.388], ["Ga", 0.8333, 0.1667, 0.388], ["N", 0.1667, 0.6667, 0.374], ["N", 0.3333, 1.0, 0.374], ["N", 0.1667, 0.1667, 0.374], ["N", 0.3333, 0.5, 0.374], ["N", 0.5, 0.8333, 0.374], ["N", 0.5, 0.3333, 0.374], ["N", 0.6667, 0.6667, 0.374], ["N", 0.8333, 1.0, 0.374], ["N", 0.6667, 0.1667, 0.374], ["N", 0.8333, 0.5, 0.374], ["N", 0.0, 0.8333, 0.374], ["N", 1.0, 0.3333, 0.374], ["H", 0.3333, 1.0, 0.3516], ["H", 0.1667, 0.1667, 0.3516], ["H", 0.3333, 0.5, 0.3516], ["H", 0.5, 0.8333, 0.3516], ["H", 0.6667, 0.6667, 0.3516], ["H", 0.6667, 0.1667, 0.3516], ["H", 0.8333, 0.5, 0.3516], ["H", 0.0, 0.8333, 0.3516], ["H", 1.0, 0.3333, 0.3516], ["Ga", 0.0018, 0.5047, 0.0013], ["Ga", 0.1662, 0.8329, 0.9994], ["Ga", 0.9988, 0.9974, 0.0074], ["Ga", 0.1679, 0.3345, 0.9968], ["Ga", 0.334, 0.6676, 0.9989], ["Ga", 0.3366, 0.1666, 0.9994], ["Ga", 0.4993, 0.4968, 0.0041], ["Ga", 0.6617, 0.8319, 0.0021], ["Ga", 0.4968, 0.0008, 0.9955], ["Ga", 0.6744, 0.3367, 0.0032], ["Ga", 0.8284, 0.6643, 0.9989], ["Ga", 0.8286, 0.161, 0.9976], ["N", 0.1699, 0.6692, 0.0144], ["N", 0.3323, 0.9999, 0.0132], ["N", 0.1676, 0.1676, 0.0126], ["N", 0.3303, 0.4979, 0.0139], ["N", 0.4972, 0.837, 0.0135], ["N", 0.501, 0.3303, 0.0153], ["N", 0.6649, 0.6664, 0.0152], ["N", 0.832, 0.9984, 0.0143], ["N", 0.6654, 0.1621, 0.0138], ["N", 0.8372, 0.5059, 0.0157], ["N", 0.997, 0.83, 0.0146], ["N", 0.9994, 0.3311, 0.0117], ["Ga", 0.1677, 0.6673, 0.057], ["Ga", 0.3341, 0.9998, 0.0562], ["Ga", 0.169, 0.1691, 0.0572], ["Ga", 0.3321, 0.5002, 0.0569], ["Ga", 0.4985, 0.8344, 0.0565], ["Ga", 0.5002, 0.3324, 0.0578], ["Ga", 0.6674, 0.667, 0.0577], ["Ga", 0.8317, 0.0004, 0.0579], ["Ga", 0.6658, 0.1645, 0.0565], ["Ga", 0.8342, 0.5012, 0.0578], ["Ga", 0.9998, 0.8308, 0.0577], ["Ga", 0.9998, 0.3326, 0.0559], ["N", 0.0, 0.5, 0.0711], ["N", 0.1667, 0.8333, 0.0711], ["N", 0.0, 0.0, 0.0711], ["N", 0.1667, 0.3333, 0.0711], ["N", 0.3333, 0.6667, 0.0711], ["N", 0.3333, 0.1667, 0.0711], ["N", 0.5, 0.5, 0.0711], ["N", 0.6667, 0.8333, 0.0711], ["N", 0.5, 0.0, 0.0711], ["N", 0.6667, 0.3333, 0.0711], ["N", 0.8333, 0.6667, 0.0711], ["N", 0.8333, 0.1667, 0.0711], ["Ga", 0.0, 0.5, 0.1141], ["Ga", 0.1667, 0.8333, 0.1141], ["Ga", 0.0, 0.0, 0.1141], ["Ga", 0.1667, 0.3333, 0.1141], ["Ga", 0.3333, 0.6667, 0.1141], ["Ga", 0.3333, 0.1667, 0.1141], ["Ga", 0.5, 0.5, 0.1141], ["Ga", 0.6667, 0.8333, 0.1141], ["Ga", 0.5, 0.0, 0.1141], ["Ga", 0.6667, 0.3333, 0.1141], ["Ga", 0.8333, 0.6667, 0.1141], ["Ga", 0.8333, 0.1667, 0.1141], ["N", 0.1667, 0.6667, 0.1281], ["N", 0.3333, 1.0, 0.1281], ["N", 0.1667, 0.1667, 0.1281], ["N", 0.3333, 0.5, 0.1281], ["N", 0.5, 0.8333, 0.1281], ["N", 0.5, 0.3333, 0.1281], ["N", 0.6667, 0.6667, 0.1281], ["N", 0.8333, 1.0, 0.1281], ["N", 0.6667, 0.1667, 0.1281], ["N", 0.8333, 0.5, 0.1281], ["N", 0.0, 0.8333, 0.1281], ["N", 1.0, 0.3333, 0.1281], ["Ga", 0.1667, 0.6667, 0.1711], ["Ga", 0.3333, 1.0, 0.1711], ["Ga", 0.1667, 0.1667, 0.1711], ["Ga", 0.3333, 0.5, 0.1711], ["Ga", 0.5, 0.8333, 0.1711], ["Ga", 0.5, 0.3333, 0.1711], ["Ga", 0.6667, 0.6667, 0.1711], ["Ga", 0.8333, 1.0, 0.1711], ["Ga", 0.6667, 0.1667, 0.1711], ["Ga", 0.8333, 0.5, 0.1711], ["Ga", 0.0, 0.8333, 0.1711], ["Ga", 1.0, 0.3333, 0.1711], ["N", 0.0, 0.5, 0.1852], ["N", 0.1667, 0.8333, 0.1852], ["N", 0.0, 0.0, 0.1852], ["N", 0.1667, 0.3333, 0.1852], ["N", 0.3333, 0.6667, 0.1852], ["N", 0.3333, 0.1667, 0.1852], ["N", 0.5, 0.5, 0.1852], ["N", 0.6667, 0.8333, 0.1852], ["N", 0.5, 0.0, 0.1852], ["N", 0.6667, 0.3333, 0.1852], ["N", 0.8333, 0.6667, 0.1852], ["N", 0.8333, 0.1667, 0.1852], ["Ga", 0.0, 0.5, 0.2281], ["Ga", 0.1667, 0.8333, 0.2281], ["Ga", 0.0, 0.0, 0.2281], ["Ga", 0.1667, 0.3333, 0.2281], ["Ga", 0.3333, 0.6667, 0.2281], ["Ga", 0.3333, 0.1667, 0.2281], ["Ga", 0.5, 0.5, 0.2281], ["Ga", 0.6667, 0.8333, 0.2281], ["Ga", 0.5, 0.0, 0.2281], ["Ga", 0.6667, 0.3333, 0.2281], ["Ga", 0.8333, 0.6667, 0.2281], ["Ga", 0.8333, 0.1667, 0.2281], ["N", 0.1667, 0.6667, 0.2422], ["N", 0.3333, 1.0, 0.2422], ["N", 0.1667, 0.1667, 0.2422], ["N", 0.3333, 0.5, 0.2422], ["N", 0.5, 0.8333, 0.2422], ["N", 0.5, 0.3333, 0.2422], ["N", 0.6667, 0.6667, 0.2422], ["N", 0.8333, 1.0, 0.2422], ["N", 0.6667, 0.1667, 0.2422], ["N", 0.8333, 0.5, 0.2422], ["N", 0.0, 0.8333, 0.2422], ["N", 1.0, 0.3333, 0.2422], ["H", 0.3333, 1.0, 0.2646], ["H", 0.1667, 0.1667, 0.2646], ["H", 0.3333, 0.5, 0.2646], ["H", 0.5, 0.8333, 0.2646], ["H", 0.6667, 0.6667, 0.2646], ["H", 0.6667, 0.1667, 0.2646], ["H", 0.8333, 0.5, 0.2646], ["H", 0.0, 0.8333, 0.2646], ["H", 1.0, 0.3333, 0.2646], ["O", 0.9646, 0.8003, 0.8005], ["N", 0.8131, 0.6643, 0.9575], ["Hf", 0.1222, 0.9169, 0.8316], ["Hf", 0.4899, 0.8292, 0.6742], ["O", 0.3955, 0.4393, 0.7648], ["Hf", 0.902, 0.3785, 0.7991], ["O", 0.8252, 0.1344, 0.9576], ["La", 0.0944, 0.227, 0.8299], ["O", 0.2719, 0.4288, 0.7111], ["O", 0.8455, 0.1838, 0.8168], ["O", 0.0359, 0.5274, 0.7086], ["Hf", 0.8132, 0.8146, 0.6947], ["O", 0.0992, 0.241, 0.7724], ["O", 0.011, 0.4853, 0.6556], ["O", 0.9894, 0.8113, 0.7058], ["O", 0.2835, 0.8941, 0.8129], ["O", 0.8444, 0.1859, 0.6571], ["N", 0.6732, 0.3361, 0.6581], ["O", 0.2057, 0.864, 0.8659], ["Hf", 0.8906, 0.8451, 0.8797], ["O", 0.2243, 0.8165, 0.7542], ["N", 0.4913, 0.02, 0.9534], ["O", 0.0299, 0.0136, 0.858], ["O", 0.6238, 0.6318, 0.7065], ["O", 0.1437, 0.4574, 0.8983], ["Hf", 0.9848, 0.1515, 0.6802], ["O", 0.5697, 0.1902, 0.8202], ["Hf", 0.7496, 0.1043, 0.7324], ["Hf", 0.3628, 0.3603, 0.9356], ["La", 0.9406, 0.3403, 0.931], ["O", 0.7205, 0.7986, 0.9052], ["O", 0.4704, 0.2913, 0.9081], ["O", 0.4897, 0.0117, 0.7658], ["Hf", 0.2449, 0.2553, 0.7464], ["O", 0.3292, 0.1602, 0.6565], ["O", 0.7737, 0.4668, 0.7114], ["O", 0.7985, 0.6649, 0.659], ["Hf", 0.1867, 0.5273, 0.6854], ["Hf", 0.6481, 0.0755, 0.7999], ["O", 0.7031, 0.2143, 0.9108], ["O", 0.4576, 0.7103, 0.7607], ["O", 0.6269, 0.6426, 0.7988], ["La", 0.63, 0.2834, 0.8673], ["O", 0.5651, 0.9219, 0.8289], ["Hf", 0.1528, 0.9621, 0.6848], ["Hf", 0.2988, 0.6281, 0.918], ["O", 0.3339, 0.6555, 0.6532], ["N", 0.2245, 0.1048, 0.8099], ["Hf", 0.5597, 0.2189, 0.9392], ["La", 0.5037, 0.635, 0.8587], ["Hf", 0.9782, 0.6661, 0.9364], ["La", 0.2613, 0.9498, 0.9163], ["La", 0.2644, 0.5602, 0.7953], ["O", 0.9206, 0.2556, 0.7104], ["Hf", 0.5918, 0.6236, 0.7557], ["Hf", 0.3175, 0.331, 0.679], ["Hf", 0.6258, 0.3128, 0.7433], ["O", 0.4839, 0.4708, 0.6545], ["La", 0.6342, 0.9715, 0.9237], ["N", 0.1559, 0.3333, 0.6582], ["Hf", 0.7815, 0.6385, 0.8238], ["O", 0.1719, 0.8491, 0.6551], ["O", 0.1753, 0.7109, 0.9126], ["O", 0.648, 0.8197, 0.9615], ["O", 0.4231, 0.216, 0.7602], ["O", 0.5778, 0.9302, 0.7125], ["O", 0.6579, 0.8267, 0.6595], ["O", 0.7963, 0.7711, 0.7441], ["O", 0.8993, 0.5133, 0.904], ["O", 0.4705, 0.0444, 0.8813], ["O", 0.3405, 0.0085, 0.7042], ["Hf", 0.4063, 0.8349, 0.7408], ["O", 0.6096, 0.4796, 0.847], ["O", 0.342, 0.6628, 0.959], ["O", 0.0094, 0.5264, 0.9611], ["O", 0.0499, 0.5259, 0.7745], ["O", 0.7372, 0.9986, 0.7688], ["O", 0.1678, 0.1624, 0.7034], ["O", 0.0103, 0.8386, 0.9113], ["O", 0.705, 0.3512, 0.9635], ["O", 0.8569, 0.0027, 0.7129], ["O", 0.4452, 0.5448, 0.9113], ["O", 0.4846, 0.3182, 0.7036], ["La", 0.4613, 0.3443, 0.8071], ["O", 0.3096, 0.6754, 0.8417], ["Hf", 0.8545, 0.3662, 0.6846], ["Hf", 0.2984, 0.0112, 0.7755], ["N", 0.9821, 0.9809, 0.6613], ["O", 0.6729, 0.4862, 0.7644], ["O", 0.6528, 0.1958, 0.7084], ["O", 0.3222, 0.423, 0.8282], ["O", 0.8392, 0.4815, 0.8246], ["Hf", 0.3953, 0.8846, 0.8514], ["Hf", 0.6508, 0.67, 0.9403], ["Hf", 0.4931, 0.1508, 0.6797], ["O", 0.4431, 0.7844, 0.8916], ["O", 0.1884, 0.3326, 0.9554], ["O", 0.7394, 0.7691, 0.8478], ["O", 0.3295, 0.716, 0.7042], ["N", 0.7532, 0.2587, 0.7649], ["Hf", 0.6505, 0.4944, 0.6801], ["O", 0.9402, 0.7241, 0.8554], ["O", 0.5061, 0.4884, 0.9628], ["O", 0.1559, 0.0355, 0.7514], ["La", 0.0618, 0.5891, 0.8649], ["La", 0.9799, 0.6485, 0.7431], ["La", 0.9333, 0.9651, 0.7707], ["O", 0.1411, 0.8324, 0.96], ["O", 0.0675, 0.4267, 0.827], ["O", 0.5001, 0.9964, 0.6544], ["O", 0.3607, 0.1937, 0.9584]]}, "structure_after_r2scan": {"lattice_angstrom": [[9.567, 5.524, 0.0], [-9.567, 5.524, 0.0], [0.0, 0.0, 45.535]], "sites_fractional": [["Ga", 0.0013, 0.4998, 0.6155], ["Ga", 0.1661, 0.8336, 0.6162], ["Ga", 0.9966, 0.9956, 0.6198], ["Ga", 0.1619, 0.3332, 0.6168], ["Ga", 0.3309, 0.6631, 0.613], ["Ga", 0.331, 0.1657, 0.6148], ["Ga", 0.4977, 0.4983, 0.6139], ["Ga", 0.67, 0.8337, 0.6175], ["Ga", 0.5007, 0.0024, 0.6131], ["Ga", 0.6691, 0.336, 0.6171], ["Ga", 0.8333, 0.6692, 0.6181], ["Ga", 0.8333, 0.1698, 0.6166], ["N", 0.1661, 0.6679, 0.6015], ["N", 0.333, 0.0006, 0.6013], ["N", 0.1625, 0.1641, 0.603], ["N", 0.3307, 0.4964, 0.601], ["N", 0.5022, 0.8335, 0.6024], ["N", 0.5, 0.3316, 0.6016], ["N", 0.6662, 0.6673, 0.6026], ["N", 0.833, 0.0008, 0.6033], ["N", 0.6681, 0.1692, 0.6017], ["N", 0.8351, 0.5042, 0.6028], ["N", 0.9977, 0.8328, 0.6028], ["N", 0.9985, 0.3332, 0.601], ["Ga", 0.1658, 0.6669, 0.5589], ["Ga", 0.3327, 0.0, 0.5587], ["Ga", 0.1651, 0.1659, 0.5599], ["Ga", 0.3324, 0.4984, 0.5586], ["Ga", 0.5013, 0.8335, 0.559], ["Ga", 0.5003, 0.3326, 0.559], ["Ga", 0.6674, 0.6674, 0.5595], ["Ga", 0.834, 0.0004, 0.5601], ["Ga", 0.668, 0.168, 0.5591], ["Ga", 0.8336, 0.5011, 0.5598], ["Ga", 0.9991, 0.8335, 0.56], ["Ga", 1.0, 0.3332, 0.5589], ["N", 0.0, 0.5, 0.5451], ["N", 0.1667, 0.8333, 0.5451], ["N", 0.0, 0.0, 0.5451], ["N", 0.1667, 0.3333, 0.5451], ["N", 0.3333, 0.6667, 0.5451], ["N", 0.3333, 0.1667, 0.5451], ["N", 0.5, 0.5, 0.5451], ["N", 0.6667, 0.8333, 0.5451], ["N", 0.5, 0.0, 0.5451], ["N", 0.6667, 0.3333, 0.5451], ["N", 0.8333, 0.6667, 0.5451], ["N", 0.8333, 0.1667, 0.5451], ["Ga", 0.0, 0.5, 0.5021], ["Ga", 0.1667, 0.8333, 0.5021], ["Ga", 0.0, 0.0, 0.5021], ["Ga", 0.1667, 0.3333, 0.5021], ["Ga", 0.3333, 0.6667, 0.5021], ["Ga", 0.3333, 0.1667, 0.5021], ["Ga", 0.5, 0.5, 0.5021], ["Ga", 0.6667, 0.8333, 0.5021], ["Ga", 0.5, 0.0, 0.5021], ["Ga", 0.6667, 0.3333, 0.5021], ["Ga", 0.8333, 0.6667, 0.5021], ["Ga", 0.8333, 0.1667, 0.5021], ["N", 0.1667, 0.6667, 0.488], ["N", 0.3333, 1.0, 0.488], ["N", 0.1667, 0.1667, 0.488], ["N", 0.3333, 0.5, 0.488], ["N", 0.5, 0.8333, 0.488], ["N", 0.5, 0.3333, 0.488], ["N", 0.6667, 0.6667, 0.488], ["N", 0.8333, 1.0, 0.488], ["N", 0.6667, 0.1667, 0.488], ["N", 0.8333, 0.5, 0.488], ["N", 0.0, 0.8333, 0.488], ["N", 1.0, 0.3333, 0.488], ["Ga", 0.1667, 0.6667, 0.4451], ["Ga", 0.3333, 1.0, 0.4451], ["Ga", 0.1667, 0.1667, 0.4451], ["Ga", 0.3333, 0.5, 0.4451], ["Ga", 0.5, 0.8333, 0.4451], ["Ga", 0.5, 0.3333, 0.4451], ["Ga", 0.6667, 0.6667, 0.4451], ["Ga", 0.8333, 1.0, 0.4451], ["Ga", 0.6667, 0.1667, 0.4451], ["Ga", 0.8333, 0.5, 0.4451], ["Ga", 0.0, 0.8333, 0.4451], ["Ga", 1.0, 0.3333, 0.4451], ["N", 0.0, 0.5, 0.431], ["N", 0.1667, 0.8333, 0.431], ["N", 0.0, 0.0, 0.431], ["N", 0.1667, 0.3333, 0.431], ["N", 0.3333, 0.6667, 0.431], ["N", 0.3333, 0.1667, 0.431], ["N", 0.5, 0.5, 0.431], ["N", 0.6667, 0.8333, 0.431], ["N", 0.5, 0.0, 0.431], ["N", 0.6667, 0.3333, 0.431], ["N", 0.8333, 0.6667, 0.431], ["N", 0.8333, 0.1667, 0.431], ["Ga", 0.0, 0.5, 0.388], ["Ga", 0.1667, 0.8333, 0.388], ["Ga", 0.0, 0.0, 0.388], ["Ga", 0.1667, 0.3333, 0.388], ["Ga", 0.3333, 0.6667, 0.388], ["Ga", 0.3333, 0.1667, 0.388], ["Ga", 0.5, 0.5, 0.388], ["Ga", 0.6667, 0.8333, 0.388], ["Ga", 0.5, 0.0, 0.388], ["Ga", 0.6667, 0.3333, 0.388], ["Ga", 0.8333, 0.6667, 0.388], ["Ga", 0.8333, 0.1667, 0.388], ["N", 0.1667, 0.6667, 0.374], ["N", 0.3333, 1.0, 0.374], ["N", 0.1667, 0.1667, 0.374], ["N", 0.3333, 0.5, 0.374], ["N", 0.5, 0.8333, 0.374], ["N", 0.5, 0.3333, 0.374], ["N", 0.6667, 0.6667, 0.374], ["N", 0.8333, 1.0, 0.374], ["N", 0.6667, 0.1667, 0.374], ["N", 0.8333, 0.5, 0.374], ["N", 0.0, 0.8333, 0.374], ["N", 1.0, 0.3333, 0.374], ["H", 0.3333, 1.0, 0.3516], ["H", 0.1667, 0.1667, 0.3516], ["H", 0.3333, 0.5, 0.3516], ["H", 0.5, 0.8333, 0.3516], ["H", 0.6667, 0.6667, 0.3516], ["H", 0.6667, 0.1667, 0.3516], ["H", 0.8333, 0.5, 0.3516], ["H", 0.0, 0.8333, 0.3516], ["H", 1.0, 0.3333, 0.3516], ["Ga", 0.0024, 0.5051, 0.0013], ["Ga", 0.1676, 0.8334, 0.9995], ["Ga", 0.9997, 0.9975, 0.0067], ["Ga", 0.1694, 0.3347, 0.9968], ["Ga", 0.3346, 0.6671, 0.9988], ["Ga", 0.338, 0.1671, 0.9992], ["Ga", 0.5005, 0.4974, 0.0037], ["Ga", 0.6623, 0.8322, 0.0018], ["Ga", 0.4987, 0.0015, 0.9953], ["Ga", 0.6747, 0.3367, 0.0033], ["Ga", 0.8294, 0.6645, 0.9985], ["Ga", 0.8307, 0.1619, 0.9976], ["N", 0.171, 0.6695, 0.0144], ["N", 0.3338, 0.0006, 0.0132], ["N", 0.1687, 0.1675, 0.0127], ["N", 0.3318, 0.498, 0.0139], ["N", 0.4978, 0.8367, 0.0135], ["N", 0.502, 0.3311, 0.0153], ["N", 0.6659, 0.667, 0.0151], ["N", 0.8328, 0.9984, 0.0143], ["N", 0.6673, 0.1628, 0.0139], ["N", 0.8378, 0.506, 0.0158], ["N", 0.9981, 0.8304, 0.0145], ["N", 0.0012, 0.3321, 0.0119], ["Ga", 0.1678, 0.6674, 0.0568], ["Ga", 0.3344, 1.0, 0.0561], ["Ga", 0.169, 0.169, 0.057], ["Ga", 0.3323, 0.5002, 0.0567], ["Ga", 0.4985, 0.8344, 0.0563], ["Ga", 0.5003, 0.3325, 0.0576], ["Ga", 0.6674, 0.667, 0.0574], ["Ga", 0.8318, 0.0003, 0.0576], ["Ga", 0.666, 0.1645, 0.0563], ["Ga", 0.8342, 0.5014, 0.0576], ["Ga", 0.9997, 0.8309, 0.0574], ["Ga", 0.0, 0.3328, 0.0557], ["N", 0.0, 0.5, 0.0711], ["N", 0.1667, 0.8333, 0.0711], ["N", 0.0, 0.0, 0.0711], ["N", 0.1667, 0.3333, 0.0711], ["N", 0.3333, 0.6667, 0.0711], ["N", 0.3333, 0.1667, 0.0711], ["N", 0.5, 0.5, 0.0711], ["N", 0.6667, 0.8333, 0.0711], ["N", 0.5, 0.0, 0.0711], ["N", 0.6667, 0.3333, 0.0711], ["N", 0.8333, 0.6667, 0.0711], ["N", 0.8333, 0.1667, 0.0711], ["Ga", 0.0, 0.5, 0.1141], ["Ga", 0.1667, 0.8333, 0.1141], ["Ga", 0.0, 0.0, 0.1141], ["Ga", 0.1667, 0.3333, 0.1141], ["Ga", 0.3333, 0.6667, 0.1141], ["Ga", 0.3333, 0.1667, 0.1141], ["Ga", 0.5, 0.5, 0.1141], ["Ga", 0.6667, 0.8333, 0.1141], ["Ga", 0.5, 0.0, 0.1141], ["Ga", 0.6667, 0.3333, 0.1141], ["Ga", 0.8333, 0.6667, 0.1141], ["Ga", 0.8333, 0.1667, 0.1141], ["N", 0.1667, 0.6667, 0.1281], ["N", 0.3333, 1.0, 0.1281], ["N", 0.1667, 0.1667, 0.1281], ["N", 0.3333, 0.5, 0.1281], ["N", 0.5, 0.8333, 0.1281], ["N", 0.5, 0.3333, 0.1281], ["N", 0.6667, 0.6667, 0.1281], ["N", 0.8333, 1.0, 0.1281], ["N", 0.6667, 0.1667, 0.1281], ["N", 0.8333, 0.5, 0.1281], ["N", 0.0, 0.8333, 0.1281], ["N", 1.0, 0.3333, 0.1281], ["Ga", 0.1667, 0.6667, 0.1711], ["Ga", 0.3333, 1.0, 0.1711], ["Ga", 0.1667, 0.1667, 0.1711], ["Ga", 0.3333, 0.5, 0.1711], ["Ga", 0.5, 0.8333, 0.1711], ["Ga", 0.5, 0.3333, 0.1711], ["Ga", 0.6667, 0.6667, 0.1711], ["Ga", 0.8333, 1.0, 0.1711], ["Ga", 0.6667, 0.1667, 0.1711], ["Ga", 0.8333, 0.5, 0.1711], ["Ga", 0.0, 0.8333, 0.1711], ["Ga", 1.0, 0.3333, 0.1711], ["N", 0.0, 0.5, 0.1852], ["N", 0.1667, 0.8333, 0.1852], ["N", 0.0, 0.0, 0.1852], ["N", 0.1667, 0.3333, 0.1852], ["N", 0.3333, 0.6667, 0.1852], ["N", 0.3333, 0.1667, 0.1852], ["N", 0.5, 0.5, 0.1852], ["N", 0.6667, 0.8333, 0.1852], ["N", 0.5, 0.0, 0.1852], ["N", 0.6667, 0.3333, 0.1852], ["N", 0.8333, 0.6667, 0.1852], ["N", 0.8333, 0.1667, 0.1852], ["Ga", 0.0, 0.5, 0.2281], ["Ga", 0.1667, 0.8333, 0.2281], ["Ga", 0.0, 0.0, 0.2281], ["Ga", 0.1667, 0.3333, 0.2281], ["Ga", 0.3333, 0.6667, 0.2281], ["Ga", 0.3333, 0.1667, 0.2281], ["Ga", 0.5, 0.5, 0.2281], ["Ga", 0.6667, 0.8333, 0.2281], ["Ga", 0.5, 0.0, 0.2281], ["Ga", 0.6667, 0.3333, 0.2281], ["Ga", 0.8333, 0.6667, 0.2281], ["Ga", 0.8333, 0.1667, 0.2281], ["N", 0.1667, 0.6667, 0.2422], ["N", 0.3333, 1.0, 0.2422], ["N", 0.1667, 0.1667, 0.2422], ["N", 0.3333, 0.5, 0.2422], ["N", 0.5, 0.8333, 0.2422], ["N", 0.5, 0.3333, 0.2422], ["N", 0.6667, 0.6667, 0.2422], ["N", 0.8333, 1.0, 0.2422], ["N", 0.6667, 0.1667, 0.2422], ["N", 0.8333, 0.5, 0.2422], ["N", 0.0, 0.8333, 0.2422], ["N", 1.0, 0.3333, 0.2422], ["H", 0.3333, 1.0, 0.2646], ["H", 0.1667, 0.1667, 0.2646], ["H", 0.3333, 0.5, 0.2646], ["H", 0.5, 0.8333, 0.2646], ["H", 0.6667, 0.6667, 0.2646], ["H", 0.6667, 0.1667, 0.2646], ["H", 0.8333, 0.5, 0.2646], ["H", 0.0, 0.8333, 0.2646], ["H", 1.0, 0.3333, 0.2646], ["O", 0.9689, 0.8048, 0.8003], ["N", 0.8149, 0.6675, 0.9574], ["Hf", 0.1274, 0.9217, 0.8315], ["Hf", 0.4933, 0.8342, 0.6745], ["O", 0.4011, 0.4483, 0.7652], ["Hf", 0.905, 0.3836, 0.7997], ["O", 0.8326, 0.1368, 0.9578], ["La", 0.1014, 0.2334, 0.83], ["O", 0.278, 0.4346, 0.7113], ["O", 0.8465, 0.1891, 0.8179], ["O", 0.0407, 0.534, 0.7088], ["Hf", 0.8187, 0.8221, 0.695], ["O", 0.1091, 0.2548, 0.7729], ["O", 0.0135, 0.4909, 0.6557], ["O", 0.9943, 0.82, 0.7066], ["O", 0.2904, 0.9051, 0.8131], ["O", 0.8485, 0.191, 0.6572], ["N", 0.6754, 0.3407, 0.6585], ["O", 0.2123, 0.8703, 0.8661], ["Hf", 0.8969, 0.8508, 0.8797], ["O", 0.2288, 0.8228, 0.7545], ["N", 0.4956, 0.0217, 0.9536], ["O", 0.0364, 0.0215, 0.8591], ["O", 0.6285, 0.6378, 0.707], ["O", 0.1484, 0.4583, 0.8985], ["Hf", 0.9884, 0.1574, 0.6805], ["O", 0.5724, 0.1935, 0.8215], ["Hf", 0.754, 0.1113, 0.7325], ["Hf", 0.3663, 0.3618, 0.9353], ["La", 0.9464, 0.3435, 0.9307], ["O", 0.7268, 0.8046, 0.9054], ["O", 0.4745, 0.2931, 0.9082], ["O", 0.4946, 0.0183, 0.7662], ["Hf", 0.2516, 0.265, 0.7463], ["O", 0.3314, 0.1638, 0.6569], ["O", 0.7776, 0.4739, 0.7117], ["O", 0.8021, 0.6691, 0.6591], ["Hf", 0.1913, 0.5333, 0.6857], ["Hf", 0.6518, 0.08, 0.8002], ["O", 0.7104, 0.2169, 0.9114], ["O", 0.4635, 0.7195, 0.7614], ["O", 0.6271, 0.646, 0.7999], ["La", 0.6402, 0.2926, 0.8675], ["O", 0.5713, 0.9262, 0.8291], ["Hf", 0.1576, 0.9687, 0.6852], ["Hf", 0.3037, 0.6298, 0.9177], ["O", 0.3363, 0.6619, 0.6534], ["N", 0.2242, 0.1092, 0.8099], ["Hf", 0.5634, 0.2194, 0.9389], ["La", 0.5103, 0.6437, 0.8576], ["Hf", 0.9804, 0.6675, 0.9361], ["La", 0.2661, 0.9514, 0.9164], ["La", 0.2666, 0.563, 0.7946], ["O", 0.9255, 0.2627, 0.7106], ["Hf", 0.5965, 0.6318, 0.7565], ["Hf", 0.3215, 0.3356, 0.6792], ["Hf", 0.6312, 0.3221, 0.7435], ["O", 0.4874, 0.4757, 0.6546], ["La", 0.639, 0.9747, 0.9227], ["N", 0.1599, 0.3393, 0.6585], ["Hf", 0.7876, 0.6443, 0.8238], ["O", 0.1736, 0.8537, 0.6555], ["O", 0.1783, 0.7111, 0.913], ["O", 0.6464, 0.8189, 0.9614], ["O", 0.4278, 0.224, 0.7607], ["O", 0.5817, 0.9367, 0.7126], ["O", 0.6606, 0.8318, 0.6596], ["O", 0.7997, 0.7774, 0.745], ["O", 0.9023, 0.5145, 0.9039], ["O", 0.4787, 0.0474, 0.8826], ["O", 0.3452, 0.0141, 0.7049], ["Hf", 0.4111, 0.8421, 0.7409], ["O", 0.6175, 0.4869, 0.8478], ["O", 0.3402, 0.6578, 0.9591], ["O", 0.0082, 0.5271, 0.9614], ["O", 0.0528, 0.5327, 0.7753], ["O", 0.7446, 0.0084, 0.7691], ["O", 0.1709, 0.1679, 0.7033], ["O", 0.0143, 0.8402, 0.9114], ["O", 0.7039, 0.3505, 0.9638], ["O", 0.8617, 0.0088, 0.7133], ["O", 0.4495, 0.5469, 0.9113], ["O", 0.4882, 0.3238, 0.7038], ["La", 0.4679, 0.3535, 0.8073], ["O", 0.3134, 0.6833, 0.8417], ["Hf", 0.8591, 0.3729, 0.6849], ["Hf", 0.3032, 0.0188, 0.7751], ["N", 0.9831, 0.9846, 0.6618], ["O", 0.6795, 0.4943, 0.7654], ["O", 0.6563, 0.2021, 0.7091], ["O", 0.3284, 0.43, 0.8291], ["O", 0.8448, 0.4869, 0.8256], ["Hf", 0.4014, 0.8926, 0.8512], ["Hf", 0.6526, 0.6724, 0.9397], ["Hf", 0.4978, 0.1567, 0.6802], ["O", 0.447, 0.7881, 0.8919], ["O", 0.1918, 0.3313, 0.9559], ["O", 0.7478, 0.7766, 0.8476], ["O", 0.3351, 0.7199, 0.7047], ["N", 0.7568, 0.2653, 0.7652], ["Hf", 0.6541, 0.5013, 0.6804], ["O", 0.947, 0.7308, 0.8553], ["O", 0.5081, 0.4905, 0.9628], ["O", 0.1617, 0.0455, 0.7513], ["La", 0.0694, 0.5945, 0.8646], ["La", 0.9827, 0.6539, 0.7436], ["La", 0.94, 0.9731, 0.7707], ["O", 0.1426, 0.8322, 0.9603], ["O", 0.0711, 0.4317, 0.8273], ["O", 0.5025, 0.001, 0.6548], ["O", 0.3647, 0.1955, 0.9585]]}, "definitions": "The barrier for holes is the channel's valence edge less the insulator's, and that for electrons is the insulator's conduction edge less the channel's. By our own rule, the glass's valence edge passes over one filled level for every 20 anions, which in oxides usually puts it 0.2 to 0.7 eV under the highest, and with nitrogen can put it further. Its conduction edge passes over up to as many empty levels that are spread over fewer than ten atoms.", "run_times": ["r²SCAN and HSE06 on the channel's crystal (4 atoms): 11 s on 16 vCPUs (Intel Xeon).", "melt, quench and vibrations of the glass with PET-MAD, 6 runs (94 atoms): 1,290 to 2,328 s each on 4 vCPUs (AMD EPYC, Intel Xeon).", "r²SCAN relaxation of the glass in the DFT code, 6 runs (94 atoms): 141 to 1,200 s each on 16 vCPUs (AMD EPYC, Intel Xeon).", "levels of the glass in the DFT code, once with HSE06 and twice with dielectric-dependent PBE0, 6 runs (94 atoms): 397 to 1,052 s each on 16 vCPUs (AMD EPYC, Intel Xeon).", "melt and quench of the insulator on the channel with PET-MAD, 10 runs (279 atoms): 992 to 2,519 s each on 16 vCPUs (AMD EPYC, Intel Xeon).", "r²SCAN relaxation of the stack in the DFT code, 10 runs (369 atoms): 475 to 1,015 s each on 16 vCPUs (AMD EPYC, Intel Xeon)."]}